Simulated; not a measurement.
{"formula": "Y2Ag", "space_group": "Pnma", "property": "optical response and colour of a metal", "method": {"name": "r²SCAN", "program": "dft", "known_error": "In our tests on 21 metals, its reflectance near 633 nm missed the measured one by 4 percentage points in the median, but by 19 to 28 in copper, TiN and AuAl₂, and in an earlier test by 38 in VN."}, "notes": ["The spectrum is that of independent particles, without local fields or spin–orbit coupling. The free electrons' damping isn't calculated, but taken as 0.1 eV. The transitions between bands are smeared by 0.1 eV, and their lifetimes, which would smooth peaks and dips, are left out.", "A reflectance is a flat surface's at normal incidence, and the colour is that of its mirror reflection in daylight. They and ε are means over polarisations. The film is free-standing and has that mean ε, and the sunlight is AM1.5G. The sphere is far smaller than the wavelength, and a value for a range is a mean over photon energy. The dip is the lowest clear local minimum from 390 to 750 nm, and its place is only rough.", "r²SCAN puts the filled d bands of Ag too high, so any transitions from them begin too low, in a true metal by some tenths of an eV.", "The lowest plasmon is taken as the first energy at which ε₁ rises through zero with an ε₂ under 2, or under 5 if that zero is sharp. The strongest peak of energy loss can lie far higher. Over 8 eV ε₁ often grazes zero, so the plasmon can be many eV wide, and another zero could have counted. Its energy hasn't been tested against measurement."], "structure": {"cell": {"a": 7.085, "b": 5.095, "c": 9.022}, "sites": [["Y", "4c", 0.0163, 0.25, 0.1804], ["Y", "4c", 0.1478, 0.25, 0.582], ["Ag", "4c", 0.2391, 0.25, 0.9007]], "relaxed_in": "r²SCAN", "starting_structure": "a calculated one from the Alexandria database"}, "values": {"unscreened_plasma_energy_of_free_electrons_eV": 2.01, "least_unscreened_plasma_energy_over_polarisations_eV": 1.84, "polarisation_of_plasmon_and_onset": "along a", "lowest_plasmon_eV": 11.49, "interband_onset_eV": null, "reflectance_percent": {"450 nm": 43, "550 nm": 52, "633 nm": 53, "650 nm": 53}, "permittivity_at_633_nm": {"ε1": -2.6, "ε2": 15}, "dip_in_reflectance": {"wavelength_nm": 430, "reflectance_percent": 42}, "interband_ε2": {"0.5 eV": 50, "0.75 eV": 33, "1 eV": 32, "1.25 eV": 24, "1.5 eV": 25, "2 eV": 15, "3 eV": 10, "5 eV": 4.5}, "plasmonic_quality_−ε1/ε2_at_633_nm": 0.17, "colour_CIELAB": {"L*": 77, "a*": 1, "b*": 8, "C*": 8}, "sunlight_absorbed_by_an_opaque_piece_percent": 46, "daylight_through_a_10_nm_film_percent": 34, "width_of_hyperbolic_range_eV": 0.0, "absorption_of_a_small_sphere_in_water_um2_per_um3": {"400 to 700 nm": 22, "700 to 1350 nm": 5.9}, "mean_interband_ε2_from_800_to_2500_nm": 31}, "ground_state": {"method": "r²SCAN", "program": "dft", "energy_above_hull_meV_per_atom": 0, "magnetic_order": "none"}, "notes_on_the_results": {"notes": ["The free electrons' plasma energy is 2.01 eV (2.3 along a, 1.9 along b and 1.8 along c). The plasmon is given for light polarised along a, where the crystal conducts best. That polarisation's ε₁ first rises through zero at 0.60 eV, but with an ε₂ of 36 that is too damped to count as a plasmon. The lowest zero that is sharp, or has little loss, is the plasmon at 11.49 eV.", "Up to 8 eV, the mean ε₂ of the transitions between bands has a local peak of 5.9 at 6.8 eV. For light polarised along a, the ε₂ of the transitions between bands is already over 1 at 0.3 eV, the lowest energy that is looked at, so no onset is given. A clear window, in which it stays under 1 just above the plasmon, is looked for only where the plasmon lies under 5 eV.", "At 633 nm, by axis, ε is −1.4 + 15i along a, 0.79 + 14i along b and −7.3 + 17i along c. Depending on the polarisation, it reflects 51% along a, 47% along b and 61% along c, a contrast of 14 points.", "The absorption of a small sphere of it in water has no strong, clear peak between 0.5 and 5 eV, but rises to 76 μm² per μm³ by 5 eV. The sphere's plasmon needs ε₁ near −3.5 and a small ε₂.", "From 4.55 eV to 5.30 eV, ε₁ is negative for one polarisation and positive for another, and that is the widest of several such stretches. But to count as hyperbolic it has to be larger in size than ε₂ in both, and no such range is 0.05 eV wide. Within that stretch it comes nearest at 4.88 eV, where ε is −1.1 + 3.6i along a, 0.47 + 4.5i along b and 0.45 + 5.3i along c."]}, "run_times": {"this_property": ["r²SCAN single point with independent-particle optics (12 atoms, 200 k-points, 100-point k-mesh for the optics, 213 bands, k·p interpolation between the k-points): 2.2 min on 4 vCPUs (AMD EPYC)."]}}